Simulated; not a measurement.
{"formula": "C15H11Br2CuN2O", "space_group": "P-1", "property": "refractive index and optical absorption", "method": {"name": "r²SCAN+rVV10 by independent particles, moved to HSE06's gap, without excitons, local fields, phonons or spin–orbit coupling", "program": "dft", "known_error": "In our tests on three crystals of molecules or rare-gas atoms the refractive index was 6 to 9% too high, partly because their relaxed cells are denser than the measured ones."}, "notes": ["The onsets rest on HSE06's gap, which is too narrow in such crystals, and leave out excitons, which lower a real edge and so take back much of that error, or reverse it. In our two tests, that gap lay 0.3 and 0.4 eV above the measured edge of absorption.", "Coordinates of k are in the reciprocal axes of the conventional cell.", "The remaining notes are on the crystal's structure and ground state.", "r²SCAN binds monovalent Cu in oxides too weakly against divalent Cu and the metal, by about 0.1 eV for each Cu atom in our test against measurement. So it makes Cu₂O unstable against CuO and Cu, though the real one is stable. r²SCAN binds monovalent Cu in halides too weakly against divalent Cu and the metal, by 0.3 to 0.5 eV for each Cu atom in our tests against measurement. So it makes the real CuCl, CuBr and CuI unstable, and halides with less Cu too stable.", "r²SCAN+rVV10 puts Cu's and Ag's filled d levels too high, so such a compound's gap is typically 0.6 to 1.1 eV too narrow, and can close."], "caution": "Some of these results are doubtful; see the notes after them.", "structure": {"cell": {"a": 8.435, "b": 9.25, "c": 10.127, "alpha": 91.08, "beta": 96.65, "gamma": 114.52}, "sites": [["N", "2i", 0.1566, 0.4271, 0.0096], ["N", "2i", 0.2992, 0.6597, 0.7436], ["H", "2i", 0.012, 0.3123, 0.1609], ["H", "2i", 0.0784, 0.7726, 1.0063], ["H", "2i", 0.104, 0.2017, 0.0772], ["H", "2i", 0.1796, 0.8301, 0.3888], ["H", "2i", 0.28, 0.0877, 0.5206], ["H", "2i", 0.3265, 0.8091, 0.1976], ["H", "2i", 0.3289, 0.4366, 0.2651], ["H", "2i", 0.353, 0.1385, 0.028], ["H", "2i", 0.3699, 0.3563, 0.6564], ["H", "2i", 0.4281, 0.9505, 0.8675], ["H", "2i", 0.4699, 0.6728, 0.5416], ["Cu", "2i", 0.1035, 0.5422, 0.6097], ["C", "2i", 0.0416, 0.2841, 0.0642], ["C", "2i", 0.1312, 0.468, 0.8829], ["C", "2i", 0.2867, 0.9346, 0.3614], ["C", "2i", 0.2919, 0.6131, 0.8639], ["C", "2i", 0.321, 0.5336, 0.0738], ["C", "2i", 0.3432, 0.0798, 0.4351], ["C", "2i", 0.348, 0.2379, 0.8381], ["C", "2i", 0.369, 0.9234, 0.2525], ["C", "2i", 0.3972, 0.5277, 0.2006], ["C", "2i", 0.4082, 0.6527, 0.9889], ["C", "2i", 0.4232, 0.2316, 0.9661], ["C", "2i", 0.4345, 0.3554, 0.7551], ["C", "2i", 0.4406, 0.7968, 0.7115], ["C", "2i", 0.4815, 0.2136, 0.4007], ["C", "2i", 0.4955, 0.9429, 0.7846], ["O", "2i", 0.0025, 0.4009, 0.7981], ["Br", "2i", 0.0985, 0.3414, 0.4559], ["Br", "2i", 0.1226, 0.0768, 0.7718]], "relaxed_in": "r²SCAN+rVV10", "starting_structure": "a measured one from the Crystallography Open Database"}, "values": {"refractive_index_at_long_wavelengths": 1.98, "electronic_permittivity": 3.96, "refractive_index_at_589_nm": 2.58, "refractive_index_at_589_nm_by_polarisation": {"at 33° from b": 1.73, "at 58° from b": 2.18, "at 29° from c": 3.81}, "birefringence_at_long_wavelengths": 0.541, "birefringence_at_589_nm": 2.089, "abbe_number": null, "onset_of_direct_absorption_at_1_per_μm_eV": 1.5, "onset_above_band_gap_eV": 0.07, "onset_of_direct_absorption_at_10_per_μm_eV": 2.08, "direct_absorption_at_589_nm_per_μm": 13, "efficiency_of_an_ideal_solar_cell_0.5_μm_thick_by_direct_absorption_percent": 20.1}, "ground_state": {"method": "r²SCAN+rVV10", "program": "dft", "energy_above_hull_meV_per_atom": 272, "magnetic_order": "none"}, "notes_on_the_results": {"notes": ["Every transition is moved up by 0.91 eV, which makes the least direct gap 1.45 eV, as in HSE06. The band gap in HSE06 is 1.43 eV, and without phonons nothing is absorbed between the two.", "The transition across r²SCAN+rVV10's least direct gap, at the zone-boundary point k = (0, 0.5, 0), is forbidden or nearly so: its Kane energy 2|p|²/m is under 0.01 eV. No transition at that point up to 3.0 eV higher has a mean Kane energy of 1 eV.", "Some polarisation reaches 1 per μm at 1.46 eV, but from 1.77 to 1.98 eV none does, and only at 2.31 eV do they all. The first polarisation lies at 29° from b and the last at 31° from b, 50° apart. In between, the strongest absorption falls back to 0.00 per μm, at 1.90 eV.", "Up to 8 eV, the mean ε₂, smoothed by 0.1 eV, has 5 peaks, of which the lowest in energy and the most prominent are 3.2 at 2.2 eV, 1.3 at 3.5 eV, 2.5 at 5.2 eV and 4.0 at 6.3 eV.", "Light of 589 nm lies above the direct gap, so the index there is the real part of a complex one, which we haven't tested and which can change fast with the wavelength. The mean index doesn't rise from 656 nm to 486, where it is 2.26 and 1.98, so it has no Abbe number.", "The mean indices, the absorption, its onsets and the efficiency are from n and k averaged over the three principal polarisations, whose permittivities are the eigenvalues of the complex tensor. The electronic permittivity is the mean of those eigenvalues in the static limit, and so needn't be the mean index squared. At 589 nm the three polarisations have indices of 1.74, 2.18 and 3.81, and coefficients 4πk/λ of 0.37, 1.3 and 36 per μm. The principal polarisations aren't all linear here, so their indices differ from those of linear ones, which give the birefringence. The onsets that are given for single polarisations are for linear ones, which needn't be these. Where the polarisations differ much, a real film or powder can be far from their mean, depending on its grains' size and orientation.", "Sunlight (AM1.5G) offers 31.8 mA/cm² above the band gap of 1.43 eV, of which a film 500 nm thick on a mirror, with no reflection at its front, absorbs 19.6. With only the radiative loss of a perfect absorber with that gap, a film's efficiency would be 20.1%. That is as uncertain as the absorption near the edge.", "The shift exceeds the gap that it corrects, so the strength of the absorption near the edge is uncertain. Local fields, which are strong in a molecule or a molecular ion, would lower the index most along its bonds, and can halve the birefringence, though they hardly changed a carbonate's.", "A weaker band lies below the main absorption, and the onset at 1 per μm may be either's."]}, "run_times": {"this_property": ["HSE06 single point with band energies (64 atoms, 12 k-points, bands at 6 k-points): 40 s on 32 vCPUs (Intel Xeon).", "r²SCAN+rVV10 single point with independent-particle optics (64 atoms, 48 k-points, 285 bands, k·p interpolation between the k-points): 2.9 min on 16 vCPUs (Intel Xeon).", "r²SCAN+rVV10 single point with independent-particle optics (64 atoms, 48 k-points, 1 k-point for the optics, 78 empty bands): 2.0 min on 16 vCPUs (Intel Xeon).", "Together these used 99 vCPU-minutes."]}}